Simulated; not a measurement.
{"fragment": "CCN", "formula": "C2N", "face": "Al₃Ta(110)", "about": "Part of a survey of atoms and small clusters of C, B, Si and P, some with N or O, which a precursor or co-reactant might leave in the thermal atomic layer deposition of Al3Ta on itself. The slab was cut from the crystal at rev-vdW-DF2's lattice (a = 3.846, c = 8.550 Å), and is 8.1 Å thick, with its lowest 57% of atoms held and Al outermost. In rev-vdW-DF2 it had the lowest surface energy of 23 endings of 9 low-index faces that aren't polar, each in its smallest cell, at chemical potentials midway between those of the film's equilibria with its two neighbouring solids. In rev-vdW-DF2's tests of this slab with Cl, CO and an adatom, a finer k-mesh than the energies' moved an energy of adsorption by up to 0.01 eV (0.7%), a wider cell (where the site was the same) by 0.01 eV (0.6%), and more held layers by 0.04 eV (2.3%), where the percentages are of those energies' mean size.", "method": "Plane-wave PAW DFT. rev-vdW-DF2 made the structures and vibrations, from starts that learned potentials proposed, and r²SCAN+rVV10, optB88-vdW and RPBE are single points on those structures. optB88-vdW is close kin to rev-vdW-DF2, so their agreement shows little, and RPBE has no dispersion, so it binds large fragments too weakly. A star marks what is adsorbed. Each fragment is alone in its cell on a clean face, where a film that grows is crowded and rough. Energies are electronic, with no zero-point energy unless they say so. The slab is Al66Ta18, with its lowest 48 atoms held, in a cell of 1.40 nm² by 22.5 Å, with a dipole correction. Its k-mesh is 2×2 shifted for structures and 3×3 for energies, which are extrapolated from a Gaussian smearing of 0.2 eV. Each energy had a search for lower electronic states. rev-vdW-DF2's also tested for a magnet, and the other methods have spin only where it found one. Free molecules and solids were relaxed in rev-vdW-DF2 too, in cells and meshes of their own, and each method has one cutoff for them and the slab. Atoms count as bonded within 1.22 times the sum of their covalent radii plus 0.1 Å, and hollows of different stacking aren't told apart. Wavenumbers are with the slab held still, so by the reduced mass the stretch of a bond to one of its atoms is too low, by up to about half where that atom is much the lighter.", "search": "The learned potential PET-MAD relaxed 112 starts, which were made by docking it at random sites. It then tried 64 changes to the lowest. Another learned potential relaxed 144 more starts. DFT relaxed 2 of the proposed structures.", "known_errors": ["Against 9 binding energies of H, O and small molecules on Ru, Rh and Ir, derived from measurements, the mean absolute error was 0.33 eV (29% of the mean size) in rev-vdW-DF2, 0.49 (43%) in r²SCAN+rVV10, 0.33 (29%) in optB88-vdW and 0.29 (25%) in RPBE. In rev-vdW-DF2, all of them were too strong. RPBE's error is mostly that of NH₃ and two alkanes, which it binds too weakly or not at all. In rev-vdW-DF2, 7 differences between them of over 0.2 eV (0.61 on average) were 25% off, and 100% had the right sign. So rev-vdW-DF2 missed our pass mark (0.2 eV and 25%, with differences under 50% off and 85% right in sign). Trends between faces are barely tested. No measured case had a halogen, a precursor or a large ligand, or was on Mo or a compound.", "No measured case had B, Si, P, a bare cluster or a C–C scission, and the error in an energy of formation grows with each atom.", "A random 75 early fragments were searched again, about three times as hard and from another seed. In rev-vdW-DF2 that found a state over 0.1 eV lower (3% of a mean formation energy) in 6 of them, by at most 0.8 eV. The larger ones among them had had about 50 to 65 starts on PET-MAD, where later ones have 112."], "formation_energy_eV": {"reaction": "2 CH4(g) + NH3(g) → CCN* + 5.5 H2(g)", "rev-vdW-DF2": 3.61, "r²SCAN+rVV10": 4.15, "optB88-vdW": 3.43, "RPBE": 4.37, "range": "0.94 eV, 24% of their mean size (0.72 eV without RPBE)", "signs": "agree"}, "in_rev-vdW-DF2": {"bonded": "C to 2 Al and 1 Ta; C to 1 Al; N to 1 Al", "bonds_to_the_slab_Å": {"C1–Al(s)": [1.97, 1.98], "C1–Ta(s)": [2.47], "C2–Al(s)": [2.53], "N3–Al(s)": [1.96]}, "own_bonds_Å": {"C1–C2": 1.34, "C2–N3": 1.22}, "bader_charge_e": -2.26, "bader_charges_e": {"C1": -1.37, "C2": 0.6, "N3": -1.5}, "work_function_eV": {"clean": 4.01, "with_it": 4.39}, "d_band_centre_of_the_bonded_atoms_when_clean_eV": 0.47, "largest_move_of_a_slab_atom_Å": 0.28, "poses_and_their_eV_above_it_on_the_structures_mesh": [["C to 2 Al and 1 Ta; C to 1 Ta; N to 2 Al and 1 Ta", -0.03], ["C to 2 Al and 1 Ta; C to 1 Al; N to 1 Al", 0.0]], "structure_Å": "C1 0.00 0.00 0.91; C2 0.47 -1.11 1.50; N3 0.97 -2.15 1.91; Ta(s) -0.09 -1.11 -1.30; Al(s) -1.51 0.99 0.13; Al(s) 1.42 1.08 0.06; Al(s) 1.28 -3.16 0.26"}, "run_times": ["a search for a fragment's poses with the learned potential PET-MAD (87 atoms): 436 s on 16 vCPUs (AMD EPYC).", "relaxations with a learned potential, and not DFT (87 atoms): 7 s on one shared H100.", "rev-vdW-DF2 relaxation of a slab, 3 runs (84 to 87 atoms): 35 to 80 s each on 16 vCPUs (AMD EPYC, Intel Xeon).", "rev-vdW-DF2 single point on a slab, with a search for lower electronic states, 4 runs (84 to 87 atoms): 15 to 300 s each on 16 vCPUs (AMD EPYC).", "r²SCAN+rVV10 single point on a slab, with a search for lower electronic states, 2 runs (84 to 87 atoms): 89 to 111 s each on 16 vCPUs (AMD EPYC).", "optB88-vdW single point on a slab, with a search for lower electronic states, 2 runs (84 to 87 atoms): 43 to 54 s each on 16 vCPUs (AMD EPYC).", "RPBE single point on a slab, with a search for lower electronic states, 2 runs (84 to 87 atoms): 25 to 71 s each on 16 vCPUs (AMD EPYC, Intel Xeon).", "rev-vdW-DF2 force constants of an adsorbate by finite differences in the DFT code (87 atoms): 267 s on 16 vCPUs (AMD EPYC)."]}